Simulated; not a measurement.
{"formula": "Y3ScIn2", "space_group": "Cmmm", "property": "electric field gradients and quadrupole couplings", "method": {"name": "r²SCAN", "program": "dft", "known_error": "In our tests on 74 crystals, none a known magnet or with a U, 83 quadrupole couplings lay typically 10% from the measured ones, but small ones can be far off, and in four salts with nearly degenerate d orbitals Fe's Mössbauer splittings were mostly 1.6 to 3 times too large."}, "notes": ["The gradients are for atoms at rest. Vzz is the tensor's principal value of largest size. A coupling is the size of eQVzz/h, for the isotope's tabulated quadrupole moment Q (Stone, IAEA, INDC(NDS)-0833, 2021). A site's number counts its element's sites in the structure's order.", "Spin–orbit coupling is left out, which can move the gradients at and beside In. In our tests it moved some heavy elements' by next to nothing, and Bi's in Bi₂Se₃ by over half.", "The gradients are those of the magnetic state, whose order, uneven filling of the orbitals or slight distortion can give a site a gradient or an asymmetry that the structure's symmetry forbids. Where it makes a site's atoms differ, the largest is given. An NQR line leaves out the hyperfine field of that order, which would split it."], "caution": "Some of these results are doubtful; see the notes after them.", "structure": {"cell": {"a": 4.893, "b": 15.467, "c": 4.321}, "sites": [["Y", "2a", 0, 0, 0], ["Y", "4i", 0, 0.3269, 0], ["Sc", "2c", 0.5, 0, 0.5], ["In", "4j", 0, 0.1496, 0.5]], "relaxed_in": "r²SCAN", "starting_structure": "a calculated one from the Alexandria database"}, "values": {"sites": {"Y1": {"Vzz_1e21_V_per_m2": 5.07, "asymmetry": 0.9}, "Y2": {"Vzz_1e21_V_per_m2": -1.06, "asymmetry": 0.8}, "Sc": {"Vzz_1e21_V_per_m2": -1.64, "asymmetry": 0.97, "isotope": "45Sc", "quadrupole_coupling_size_MHz": 8.73, "highest_NQR_line_MHz": 1.68}, "In": {"Vzz_1e21_V_per_m2": 4.48, "asymmetry": 0.8, "Vzz_axis": "along b", "isotope": "115In", "quadrupole_coupling_size_MHz": 83.6, "highest_NQR_line_MHz": 13.2}}}, "ground_state": {"method": "r²SCAN", "program": "dft", "energy_above_hull_meV_per_atom": 72, "magnetic_order": "antiferromagnetic"}, "notes_on_the_results": {"notes": ["By Löwdin's projections, In's p orbital along the axis of Vzz holds 0.86 electrons, and the two across it 0.91 each on average. These counts move charge from anions to cations, so they compare only between sites with like neighbours, and to about 0.03 electron. In our tests an imbalance of under 0.2 electron followed the gradient poorly.", "At Y1, Y2 and Sc, a coarser mesh of k-points may change the gradient by up to a quarter, or by 0.04 × 10²¹ V/m² where it is small.", "Where the asymmetry is near 1, Vzz's sign and axis say little.", "The remaining notes are on the crystal's structure and ground state.", "DFT often gives a metal weak moments that the real one lacks, so this one's may not be real."]}, "run_times": {"this_property": ["r²SCAN single point with electric field gradients, 2 runs (12 atoms, spin-polarised): 37 s (300 k-points) and 59 s (648 k-points) on 16 vCPUs (AMD EPYC).", "r²SCAN single point (12 atoms, 320 k-points, spin-polarised): 54 s on 16 vCPUs (AMD EPYC).", "Together these used 40 vCPU-minutes."]}}